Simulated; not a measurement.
{"series": "The ions of Zr(NH2)X2, in the gas", "what_changes": "the ligand X", "about": "These values are gathered from the members' own records, and the series may have further members that aren't given here. A pair of members is compared in the methods that have both. The methods disagree on it if two put it in opposite orders, each by more than any stated margin, and it's otherwise too close to tell if one is within that margin. Signs are counted likewise. A percentage is null where the mean size is within the margin. Agreement between methods doesn't show that they're right.", "quantities": [{"quantity": "the vertical ionisation energy, in eV", "methods_and_checks": ["Single points in PySCF, in a triple-zeta basis with diffuse functions (quadruple zeta for CCSD(T)), on ωB97X-D3(BJ) structures, with a shared spin–orbit shift and, unless the value is vertical, zero-point energy. A member may never have been made. The check that follows covers only the members that are marked as within it. On 24 measured vertical ionisation energies of transition metals' compounds (d⁰ and d¹⁰ halides and oxides, metallocenes and two carbonyls), ωB97M-V is off by a mean of 0.22 eV (2.3%), which passes the limit of 5% that was set beforehand, as do its trends."], "members": [{"member": "ZrF2(NH2) (X = F)", "ωB97M-V": 7.21, "PBE0-D3(BJ)": 7.27, "r²SCAN-D4": 7.22, "B2GP-PLYP-D3(BJ)": 7.22, "CCSD(T)": 7.24}, {"member": "ZrCl2(NH2) (X = Cl)", "ωB97M-V": 7.29, "PBE0-D3(BJ)": 7.28, "r²SCAN-D4": 7.24, "B2GP-PLYP-D3(BJ)": 7.25, "CCSD(T)": 7.29}, {"member": "Zr(NH2)(NMe2)2 (X = NMe2, dimethylamido)", "ωB97M-V": 5.4, "PBE0-D3(BJ)": 5.38, "r²SCAN-D4": 5.39, "B2GP-PLYP-D3(BJ)": 5.32}], "agreement": {"margin": 0.05, "all methods": {"on_each_member's_sign": {"agree": 3, "disagree": 0}, "on_each_pair's_order": {"agree": 2, "disagree": 0, "too_close_to_tell": 1}}, "PBE0-D3(BJ) against ωB97M-V": {"on_each_member's_sign": {"agree": 3, "disagree": 0}, "on_each_pair's_order": {"agree": 2, "disagree": 0, "too_close_to_tell": 1}, "mean_difference": 0.01, "mean_absolute_difference_as_percent_of_the_mean_size": 0.5, "mean_absolute_difference_in_changes_between_members_as_percent_of_their_mean_size": 4.2}, "r²SCAN-D4 against ωB97M-V": {"on_each_member's_sign": {"agree": 3, "disagree": 0}, "on_each_pair's_order": {"agree": 2, "disagree": 0, "too_close_to_tell": 1}, "mean_difference": -0.0167, "mean_absolute_difference_as_percent_of_the_mean_size": 0.4, "mean_absolute_difference_in_changes_between_members_as_percent_of_their_mean_size": 3.2}, "B2GP-PLYP-D3(BJ) against ωB97M-V": {"on_each_member's_sign": {"agree": 3, "disagree": 0}, "on_each_pair's_order": {"agree": 2, "disagree": 0, "too_close_to_tell": 1}, "mean_difference": -0.0367, "mean_absolute_difference_as_percent_of_the_mean_size": 0.7, "mean_absolute_difference_in_changes_between_members_as_percent_of_their_mean_size": 4.8}, "CCSD(T) against ωB97M-V": {"on_each_member's_sign": {"agree": 2, "disagree": 0}, "on_each_pair's_order": {"agree": 0, "disagree": 0, "too_close_to_tell": 1}, "mean_difference": 0.015, "mean_absolute_difference_as_percent_of_the_mean_size": 0.2, "mean_absolute_difference_in_changes_between_members_as_percent_of_their_mean_size": 37.5}}}, {"quantity": "the adiabatic ionisation energy, in eV", "methods_and_checks": ["Single points in PySCF, in a triple-zeta basis with diffuse functions (quadruple zeta for CCSD(T)), on ωB97X-D3(BJ) structures, with a shared spin–orbit shift and, unless the value is vertical, zero-point energy. A member may never have been made. Each ion has the lowest form that any start reached. Other isomers weren't searched for, and may lie lower. The check that follows covers only the members that are marked as within it. On 23 measured adiabatic ionisation energies of transition metals' compounds (small oxides, carbonyls, Cp compounds and three monofluorides), ωB97M-V is off by a mean of 0.22 eV (2.9%), which passes the limit of 5% that was set beforehand, as do its trends."], "members": [{"member": "ZrF2(NH2) (X = F)", "ωB97M-V": 7.04, "PBE0-D3(BJ)": 7.07, "r²SCAN-D4": 7.05, "B2GP-PLYP-D3(BJ)": 7.08, "CCSD(T)": 7.1}, {"member": "ZrCl2(NH2) (X = Cl)", "ωB97M-V": 7.15, "PBE0-D3(BJ)": 7.11, "r²SCAN-D4": 7.09, "B2GP-PLYP-D3(BJ)": 7.11, "CCSD(T)": 7.17}, {"member": "Zr(NH2)(NMe2)2 (X = NMe2, dimethylamido)", "ωB97M-V": 5.34, "PBE0-D3(BJ)": 5.33, "r²SCAN-D4": 5.37, "B2GP-PLYP-D3(BJ)": 5.29}], "agreement": {"margin": 0.05, "all methods": {"on_each_member's_sign": {"agree": 3, "disagree": 0}, "on_each_pair's_order": {"agree": 2, "disagree": 0, "too_close_to_tell": 1}}, "PBE0-D3(BJ) against ωB97M-V": {"on_each_member's_sign": {"agree": 3, "disagree": 0}, "on_each_pair's_order": {"agree": 2, "disagree": 0, "too_close_to_tell": 1}, "mean_difference": -0.00667, "mean_absolute_difference_as_percent_of_the_mean_size": 0.4, "mean_absolute_difference_in_changes_between_members_as_percent_of_their_mean_size": 3.9}, "r²SCAN-D4 against ωB97M-V": {"on_each_member's_sign": {"agree": 3, "disagree": 0}, "on_each_pair's_order": {"agree": 2, "disagree": 0, "too_close_to_tell": 1}, "mean_difference": -0.00667, "mean_absolute_difference_as_percent_of_the_mean_size": 0.5, "mean_absolute_difference_in_changes_between_members_as_percent_of_their_mean_size": 5.0}, "B2GP-PLYP-D3(BJ) against ωB97M-V": {"on_each_member's_sign": {"agree": 3, "disagree": 0}, "on_each_pair's_order": {"agree": 2, "disagree": 0, "too_close_to_tell": 1}, "mean_difference": -0.0167, "mean_absolute_difference_as_percent_of_the_mean_size": 0.7, "mean_absolute_difference_in_changes_between_members_as_percent_of_their_mean_size": 5.0}, "CCSD(T) against ωB97M-V": {"on_each_member's_sign": {"agree": 2, "disagree": 0}, "on_each_pair's_order": {"agree": 1, "disagree": 0}, "mean_difference": 0.04, "mean_absolute_difference_as_percent_of_the_mean_size": 0.6, "mean_absolute_difference_in_changes_between_members_as_percent_of_their_mean_size": 36.4}}}, {"quantity": "the adiabatic electron affinity, in eV", "methods_and_checks": ["Single points in PySCF, in a triple-zeta basis with diffuse functions (quadruple zeta for CCSD(T)), on ωB97X-D3(BJ) structures, with a shared spin–orbit shift and, unless the value is vertical, zero-point energy. A member may never have been made. Each ion has the lowest form that any start reached. Other isomers weren't searched for, and may lie lower. The check that follows covers only the members that are marked as within it. On 36 measured adiabatic electron affinities of transition metals' compounds (mostly oxides and carbonyls, with only two halides), ωB97M-V is off by a mean of 0.20 eV (9.8%), which passes the limit of 12% that was set beforehand, as do its trends."], "members": [{"member": "ZrF2(NH2) (X = F)", "ωB97M-V": 0.61, "PBE0-D3(BJ)": 0.51, "r²SCAN-D4": 0.45, "B2GP-PLYP-D3(BJ)": 0.65, "CCSD(T)": 0.75}, {"member": "ZrCl2(NH2) (X = Cl)", "ωB97M-V": 0.92, "PBE0-D3(BJ)": 0.75, "r²SCAN-D4": 0.8, "B2GP-PLYP-D3(BJ)": 0.91, "CCSD(T)": 1.02}, {"member": "Zr(NH2)(NMe2)2 (X = NMe2, dimethylamido)", "ωB97M-V": 0.08, "PBE0-D3(BJ)": 0.01, "r²SCAN-D4": 0.0, "B2GP-PLYP-D3(BJ)": 0.17}], "agreement": {"margin": 0.05, "all methods": {"on_each_member's_sign": {"agree": 2, "disagree": 0, "too_close_to_tell": 1}, "on_each_pair's_order": {"agree": 3, "disagree": 0}}, "PBE0-D3(BJ) against ωB97M-V": {"on_each_member's_sign": {"agree": 2, "disagree": 0, "too_close_to_tell": 1}, "on_each_pair's_order": {"agree": 3, "disagree": 0}, "mean_difference": -0.113, "mean_absolute_difference_as_percent_of_the_mean_size": 21.1, "mean_absolute_difference_in_changes_between_members_as_percent_of_their_mean_size": 11.9}, "r²SCAN-D4 against ωB97M-V": {"on_each_member's_sign": {"agree": 2, "disagree": 0, "too_close_to_tell": 1}, "on_each_pair's_order": {"agree": 3, "disagree": 0}, "mean_difference": -0.12, "mean_absolute_difference_as_percent_of_the_mean_size": 22.4, "mean_absolute_difference_in_changes_between_members_as_percent_of_their_mean_size": 9.5}, "B2GP-PLYP-D3(BJ) against ωB97M-V": {"on_each_member's_sign": {"agree": 3, "disagree": 0}, "on_each_pair's_order": {"agree": 3, "disagree": 0}, "mean_difference": 0.04, "mean_absolute_difference_as_percent_of_the_mean_size": 8.7, "mean_absolute_difference_in_changes_between_members_as_percent_of_their_mean_size": 11.9}, "CCSD(T) against ωB97M-V": {"on_each_member's_sign": {"agree": 2, "disagree": 0}, "on_each_pair's_order": {"agree": 1, "disagree": 0}, "mean_difference": 0.12, "mean_absolute_difference_as_percent_of_the_mean_size": 15.7, "mean_absolute_difference_in_changes_between_members_as_percent_of_their_mean_size": 12.9}}}, {"quantity": "the peak of the total cross section for ionisation by electrons, in Å²", "methods_and_checks": ["The binary-encounter-Bethe (BEB) model, on PySCF's Hartree–Fock orbitals with its threshold moved to DFT's ionisation energy, or on G₀W₀'s levels from ωB97X-D3(BJ). Both have core potentials beyond Ne. On 1 measured peak cross section of a transition metal's compound, BEB on Hartree–Fock's levels is off by 0.30 Å² (2.0%), but that is too few to judge."], "members": [{"member": "ZrF2(NH2) (X = F)", "BEB on Hartree–Fock's levels": 8.39, "BEB on G₀W₀'s levels": 9.83}, {"member": "ZrCl2(NH2) (X = Cl)", "BEB on Hartree–Fock's levels": 13.0, "BEB on G₀W₀'s levels": 14.7}, {"member": "Zr(NH2)(NMe2)2 (X = NMe2, dimethylamido)", "BEB on Hartree–Fock's levels": 23.3, "BEB on G₀W₀'s levels": 26.7}], "agreement": {"BEB on G₀W₀'s levels against BEB on Hartree–Fock's levels": {"on_each_member's_sign": {"agree": 3, "disagree": 0}, "on_each_pair's_order": {"agree": 3, "disagree": 0}, "mean_difference": 2.18, "mean_absolute_difference_as_percent_of_the_mean_size": 14.6, "mean_absolute_difference_in_changes_between_members_as_percent_of_their_mean_size": 13.1}}}, {"quantity": "the mean static electronic polarisability, in Å³", "methods_and_checks": ["ωB97M-V without its VV10 term, in PySCF, with all electrons in x2c-TZVPPall and diffuse functions. The polarisability is the electronic part alone, from the dipole in small static fields. The check that follows covers only the members that are marked as within it. On 16 measured polarisabilities (of hydrides, halides, three metallocenes and OsO4), ωB97M-V is off by a mean of 0.31 Å³ (3.6%), which passes the limit of 6% that was set beforehand, as do its trends."], "members": [{"member": "ZrF2(NH2) (X = F)", "ωB97M-V": 8.65}, {"member": "ZrCl2(NH2) (X = Cl)", "ωB97M-V": 12.5}, {"member": "Zr(NH2)(NMe2)2 (X = NMe2, dimethylamido)", "ωB97M-V": 20.8}]}]}